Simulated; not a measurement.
{"series": "Loss of X from Zn(CF3)X as a radical, in the gas", "what_changes": "the ligand X", "about": "These values are gathered from the members' own records, and the series may have further members that aren't given here. A pair of members is compared in the methods that have both. The methods disagree on it if two put it in opposite orders, each by more than any stated margin, and it's otherwise too close to tell if one is within that margin. Signs are counted likewise. A percentage is null where the mean size is within the margin. Agreement between methods doesn't show that they're right.", "quantities": [{"quantity": "the reaction's enthalpy at 298 K, in kJ/mol", "methods_and_checks": ["Single points, in Gaussian bases, on PBE0-D3(BJ) structures, with shared vibrational and spin–orbit terms. CCSD(T) is in a triple-zeta basis, with MP2's correction to quadruple zeta. A member may never have been made. The check that follows covers only the members that are marked as within it. On 36 measured main-group bond enthalpies (nearly all to H, halogens or alkyls, and none of them to Ga or In), ωB97M-V is off by a mean of 10 kJ/mol (3.1%), and passes the marks that were set beforehand."], "members": [{"member": "ZnH(CF3) (X = H)", "note": "It's within the check.", "ωB97M-V": 332.9, "PBE0-D3(BJ)": 313.1, "r²SCAN-D4": 320.2, "ωB97M(2)": 333.7, "CCSD(T)": 339.6}, {"member": "ZnMe(CF3) (X = Me)", "note": "Bonds like this one missed the check: ωB97M-V puts the first bonds of ZnEt2, CdMe2 and HgMe2 15 to 26% over their measured values, and CCSD(T) is high too.", "ωB97M-V": 313.5, "PBE0-D3(BJ)": 298.7, "r²SCAN-D4": 288.7, "ωB97M(2)": 319.1, "CCSD(T)": 323.5}, {"member": "Zn(CF3)2 (X = CF3, trifluoromethyl)", "note": "Bonds like this one missed the check: ωB97M-V puts the first bonds of ZnEt2, CdMe2 and HgMe2 15 to 26% over their measured values, and CCSD(T) is high too.", "ωB97M-V": 300.5, "PBE0-D3(BJ)": 274.5, "r²SCAN-D4": 271.2, "ωB97M(2)": 300.7, "CCSD(T)": 307.1}, {"member": "Zn(CF3)Cl (X = Cl)", "note": "It's within the check.", "ωB97M-V": 440.7, "PBE0-D3(BJ)": 431.3, "r²SCAN-D4": 435.9, "ωB97M(2)": 440.6, "CCSD(T)": 443.1}], "agreement": {"margin": 4.0, "all methods": {"on_each_member's_sign": {"agree": 4, "disagree": 0}, "on_each_pair's_order": {"agree": 6, "disagree": 0}}, "PBE0-D3(BJ) against ωB97M-V": {"on_each_member's_sign": {"agree": 4, "disagree": 0}, "on_each_pair's_order": {"agree": 6, "disagree": 0}, "mean_difference": -17.5, "mean_absolute_difference_as_percent_of_the_mean_size": 5.0, "mean_absolute_difference_in_changes_between_members_as_percent_of_their_mean_size": 12.5}, "r²SCAN-D4 against ωB97M-V": {"on_each_member's_sign": {"agree": 4, "disagree": 0}, "on_each_pair's_order": {"agree": 6, "disagree": 0}, "mean_difference": -17.9, "mean_absolute_difference_as_percent_of_the_mean_size": 5.2, "mean_absolute_difference_in_changes_between_members_as_percent_of_their_mean_size": 19.5}, "ωB97M(2) against ωB97M-V": {"on_each_member's_sign": {"agree": 4, "disagree": 0}, "on_each_pair's_order": {"agree": 6, "disagree": 0}, "mean_difference": 1.63, "mean_absolute_difference_as_percent_of_the_mean_size": 0.5, "mean_absolute_difference_in_changes_between_members_as_percent_of_their_mean_size": 4.0}, "CCSD(T) against ωB97M-V": {"on_each_member's_sign": {"agree": 4, "disagree": 0}, "on_each_pair's_order": {"agree": 6, "disagree": 0}, "mean_difference": 6.43, "mean_absolute_difference_as_percent_of_the_mean_size": 1.9, "mean_absolute_difference_in_changes_between_members_as_percent_of_their_mean_size": 5.2}}}, {"quantity": "the length of the bond that breaks, in Å", "methods_and_checks": ["Relaxed in PBE0-D3(BJ), in the DFT code. On 33 measured gas-phase bond lengths, PBE0-D3(BJ) is off by a mean of 0.009 Å (0.5%), and passes the marks that were set beforehand."], "members": [{"member": "ZnH(CF3) (X = H)", "PBE0-D3(BJ)": 1.513}, {"member": "ZnMe(CF3) (X = Me)", "PBE0-D3(BJ)": 1.913}, {"member": "Zn(CF3)2 (X = CF3, trifluoromethyl)", "PBE0-D3(BJ)": 1.975}, {"member": "Zn(CF3)Cl (X = Cl)", "PBE0-D3(BJ)": 2.07}]}]}